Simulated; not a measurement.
{"material": "Pm-3m HoHg(100) on Fm-3m ZrC(100)", "family": "joints between two conductors", "design": {"substrate": "ZrC", "film": "HoHg", "fit": 1}, "method": "One abrupt interface between two stoichiometric slabs in vacuum, at 0 K, with the film strained to the substrate. Indices are on the axes of each space group's standard setting. Each crystal was relaxed beforehand in r²SCAN+rVV10 in VASP. The learned potential PET-MAD ranked its faces and endings, and with D3 chose the arrangement, and but for magnetic metals and some other magnets set the film's thinning and inner displacements and each slab's far face, which DFT holds as they are. r²SCAN+rVV10 in our DFT code (PAW, 480 eV, dipole correction) relaxed up to 6 Å on each side of the interface, and the same atoms of each slab alone, for up to three pairs of endings. The values are those of the pair with the highest work of separation less the cost of its two cuts, which is the potential's less what the bare slabs gain in DFT.", "check_against_measurements": {"summary": "The works were compared with published values for 30 pairs. The 6 pairs of solid elements, whose values rest on estimated surface energies, were 0.27 J/m² off (root mean square), but the 24 of a metal on a carbide, nitride or boride, mostly measured as liquid drops and then raised by 28% (the median by which the solid metals' calculated surface energies exceed their liquids' measured surface tensions), were 1.3 J/m² too high on average, and their differences hardly beat predicting none (1.15 against 1.26 J/m²). The work functions of 41 faces, nearly all of elements, were 0.31 eV off, and 0.11 eV too low on average. Works between other compounds, and the distance, are unchecked. About a fifth of the library was added after this comparison: most of its magnets, ordered alloys and semimetals, every crystal of over 24 atoms, and those with Pr, Nd or a noble gas.", "properties": {"work of separation": {"bar": "missed, with an error in a change of 1.18 J/m², against a bar of 0.45 and 1.44 for predicting no change", "least_change_taken_as_resolved": "1.45 J/m²"}, "contact potential": {"bar": "missed, with an error in a change of 0.41 eV, against a bar of 0.30 and 0.82 for predicting no change", "least_change_taken_as_resolved": "0.45 eV"}}}, "warnings": ["The 4f electrons of Ho are held in the core, as for a trivalent atom, by pslibrary's PAW files with an added f projector that was set by agreement with VASP.", "Nothing tests how far the two crystals would react in time, or whether this interface could be grown. Other faces, endings or oxygen contents can give very different values."], "caution": "Some of these results are doubtful; see the notes after them.", "substrate": {"formula": "ZrC", "space_group": "Fm-3m", "lattice_lengths_A": [4.705, 4.705, 4.705], "face": "(100)", "cells_in_the_ending": 1, "outer_planes_before_relaxing": "ZrC, ZrC at 2.4 Å", "on_the_relaxed_bare_face": "each element's outermost atom lies at a depth of 0.0 Å for C and 0.0 Å for Zr", "bare_work_function_eV": 3.95}, "film": {"formula": "HoHg", "space_group": "Pm-3m", "lattice_lengths_A": [3.66, 3.66, 3.66], "face": "(100)", "cells_in_the_ending": 1, "outer_planes_before_relaxing": "Ho, Hg at 1.8 Å", "on_the_relaxed_bare_face": "each element's outermost atom lies at a depth of 0.0 Å for Ho and 1.5 Å for Hg", "note": "The lattice lengths are the unstrained crystal's, and the bare levels the strained film's.", "bare_work_function_eV": 3.38}, "fit": "4 cells of HoHg(100) on 5 of ZrC(100), with [001] along [01-3], in 55.4 Å² and 82 atoms; the film is strained by +1.6% and +1.6% in the plane and −2.0% along its normal", "values": {"work_of_separation_J_per_m2": 2.47, "shortest_distance_across_A": 2.42, "contact_potential_eV": -0.57}, "standard_errors": {}, "definitions": {"work_of_separation_J_per_m2": "The energy to part the interface into two relaxed slabs, with the film still strained.", "shortest_distance_across_A": "The shortest distance between an atom of the substrate and one of the film.", "contact_potential_eV": "The film's work function less the substrate's, on the bare faces that join."}, "search": ["the learned potential PET-MAD, with D3's dispersion, relaxed 32 placings of 2 pairs of endings, and has a work of separation of 2.74 J/m² for this one", "ZrC ends, before relaxing and in one cell of its face, in ZrC, ZrC at 2.4 Å", "HoHg ends, before relaxing and in one cell of its face, in Ho, Hg at 1.8 Å", "the potential has no spin, and was given Y in place of Ho"], "other_endings": ["in the same DFT with HoHg ending in Hg, Ho at 1.8 Å, which ranks 0.69 J/m² behind: contact potential +0.46 eV and work of separation 1.80 J/m², with a bare work function of 4.41 eV for HoHg and Hg–C nearest across (its joined cell's furthest atom, of Ho, moved 1.78 Å; less sure, for a rearranged joined cell and the start of a reaction or of mixing)"], "bonding": "shortest distance across 2.42 Å (Ho–C, the film's atom first); contacts within 1.17 times their covalent radii and 0.7 Å of both atoms' shortest: Ho–C 7.2 per nm² at 2.42 Å", "structure": {"cell_A": [[3.327, 6.654, 0.0], [-6.654, 3.327, 0.0], [0.0, 0.0, 38.4]], "symbols": "Zr C Zr C Zr C Zr C Zr C Zr C Zr C Zr C Zr C Zr C Zr C Zr C Zr C Zr C Zr C Zr C Zr C Zr C Zr C Zr C Zr C Zr C Zr C Zr C Zr C Hg Ho Hg Ho Hg Ho Hg Ho Hg Ho Hg Ho Hg Ho Hg Ho Hg Ho Hg Ho Hg Ho Hg Ho Hg Ho Hg Ho Hg Ho Hg Ho", "substrate_atoms": 50, "positions_from_the_learned_potential_A": [[-3.33, 3.33, 6.98], [-1.67, 4.99, 6.9], [-1.66, 4.99, 9.27], [-3.33, 3.33, 9.23], [-3.33, 3.33, 11.59], [-1.66, 4.99, 11.59], [-1.65, 4.98, 13.92], [-3.33, 3.33, 13.96], [-3.33, 3.34, 16.15], [-1.65, 5.0, 16.39], [-3.33, 6.65, 6.98], [-1.67, 8.31, 6.9], [-1.66, 8.32, 9.27], [-3.33, 6.65, 9.23], [-3.33, 6.65, 11.59], [-1.66, 8.32, 11.59], [-1.66, 8.32, 13.89], [-3.32, 6.65, 13.96], [-3.31, 6.63, 16.15], [-1.66, 8.32, 16.43], [3.32, 6.65, 6.98], [-4.99, 4.99, 6.9], [-4.99, 4.99, 9.27], [3.32, 6.65, 9.23], [0.0, 0.0, 11.59], [-4.99, 4.99, 11.59], [-5.0, 5.0, 13.92], [-3.33, 9.97, 13.96], [3.31, 6.64, 16.15], [-5.0, 4.98, 16.39], [-0.0, 3.33, 6.98], [1.66, 4.99, 6.9], [1.66, 4.99, 9.27], [-0.0, 3.33, 9.23], [0.0, 3.33, 11.59], [1.66, 4.99, 11.59], [1.66, 4.98, 13.92], [0.0, 3.32, 13.99], [0.0, 3.32, 16.25], [1.67, 4.98, 16.39], [-0.0, 6.65, 6.98], [-1.67, 1.66, 6.9], [-1.66, 1.66, 9.27], [-0.0, 6.65, 9.23], [0.0, 6.65, 11.59], [-1.66, 1.66, 11.59], [-1.66, 1.67, 13.92], [0.0, 6.65, 13.96], [0.02, 6.66, 16.15], [-1.67, 1.67, 16.39], [-1.66, 8.33, 31.5], [-4.15, 7.5, 29.87], [-1.65, 8.34, 28.01], [-4.15, 7.5, 26.18], [-1.66, 8.34, 24.39], [-4.15, 7.44, 22.53], [-1.66, 8.32, 20.61], [2.24, 4.78, 18.75], [-3.32, 5.0, 31.5], [-5.82, 4.17, 29.87], [-3.32, 5.01, 28.01], [-5.81, 4.18, 26.18], [-3.32, 5.01, 24.39], [-5.87, 4.15, 22.53], [-3.33, 5.01, 20.98], [-5.2, 4.41, 18.75], [1.67, 6.66, 31.5], [-0.82, 5.84, 29.87], [1.67, 6.68, 28.01], [-0.82, 5.84, 26.18], [1.67, 6.67, 24.39], [-0.76, 5.84, 22.52], [1.68, 6.66, 20.98], [-1.45, 5.55, 18.74], [0.01, 3.34, 31.5], [-2.49, 2.51, 29.87], [0.01, 3.35, 28.01], [-2.49, 2.51, 26.18], [0.01, 3.34, 24.39], [-2.5, 2.57, 22.52], [0.0, 3.32, 20.41], [-2.24, 1.86, 18.74]], "relaxed_positions_A": [[-3.33, 3.33, 6.98], [-1.67, 4.99, 6.9], [-1.66, 4.99, 9.27], [-3.33, 3.33, 9.23], [-3.33, 3.33, 11.59], [-1.66, 4.99, 11.59], [-1.65, 4.99, 13.91], [-3.33, 3.33, 13.98], [-3.34, 3.34, 16.17], [-1.65, 5.02, 16.4], [-3.33, 6.65, 6.98], [-1.67, 8.31, 6.9], [-1.66, 8.32, 9.27], [-3.33, 6.65, 9.23], [-3.33, 6.65, 11.59], [-1.66, 8.32, 11.59], [-1.66, 8.32, 13.89], [-3.33, 6.65, 13.98], [-3.31, 6.64, 16.17], [-1.66, 8.32, 16.38], [3.32, 6.65, 6.98], [-4.99, 4.99, 6.9], [-4.99, 4.99, 9.27], [3.32, 6.65, 9.23], [0.0, 0.0, 11.59], [-4.99, 4.99, 11.59], [-5.0, 5.0, 13.91], [-3.33, 9.98, 13.98], [3.31, 6.64, 16.17], [-5.0, 4.97, 16.4], [-0.0, 3.33, 6.98], [1.66, 4.99, 6.9], [1.66, 4.99, 9.27], [-0.0, 3.33, 9.23], [0.0, 3.33, 11.59], [1.66, 4.99, 11.59], [1.66, 4.98, 13.91], [0.0, 3.33, 14.01], [0.0, 3.33, 16.27], [1.69, 4.98, 16.4], [-0.0, 6.65, 6.98], [-1.67, 1.66, 6.9], [-1.66, 1.66, 9.27], [-0.0, 6.65, 9.23], [0.0, 6.65, 11.59], [-1.66, 1.66, 11.59], [-1.66, 1.68, 13.91], [0.01, 6.66, 13.98], [0.02, 6.67, 16.17], [-1.69, 1.68, 16.4], [-1.66, 8.32, 31.44], [-4.16, 7.49, 29.81], [-1.66, 8.33, 27.95], [-4.16, 7.5, 26.12], [-1.66, 8.33, 24.33], [-4.14, 7.43, 22.45], [-1.66, 8.32, 20.56], [2.22, 4.8, 18.75], [-3.33, 4.99, 31.44], [-5.82, 4.16, 29.81], [-3.32, 5.01, 27.95], [-5.82, 4.17, 26.12], [-3.32, 5.0, 24.33], [-5.89, 4.14, 22.45], [-3.33, 5.01, 20.94], [-5.19, 4.44, 18.75], [1.66, 6.66, 31.44], [-0.83, 5.83, 29.81], [1.67, 6.67, 27.95], [-0.83, 5.83, 26.12], [1.67, 6.66, 24.33], [-0.76, 5.86, 22.44], [1.67, 6.66, 20.94], [-1.47, 5.54, 18.75], [0.0, 3.33, 31.44], [-2.49, 2.5, 29.81], [0.0, 3.34, 27.95], [-2.49, 2.51, 26.12], [0.0, 3.34, 24.33], [-2.51, 2.58, 22.44], [-0.0, 3.33, 20.4], [-2.22, 1.86, 18.75]], "largest_force_eV_per_A": 0.016}, "notes_on_the_results": {"known_limit": "Where our DFT code holds a lanthanide's 4f shell in the core, it uses pslibrary's PAW files with an added f projector. That projector was set by agreement with VASP, so a repeat in VASP isn't wholly independent. "}, "run_times": ["structure search with the learned potential PET-MAD and D3 (82 atoms): 105 s on 16 vCPUs (AMD EPYC).", "r²SCAN+rVV10 relaxation of a slab in our DFT code, 3 runs (50 to 82 atoms): 45 to 165 s each on 16 vCPUs (AMD EPYC, Intel Xeon).", "r²SCAN+rVV10 single point of a slab in our DFT code, 3 runs (50 to 82 atoms): 11 to 286 s each on 16 vCPUs (AMD EPYC, Intel Xeon).", "r²SCAN+rVV10 relaxation of a slab in our DFT code, 2 runs (32 atoms): 132 to 185 s each on 16 vCPUs (Intel Xeon).", "r²SCAN+rVV10 single point of a slab in our DFT code, 2 runs (32 atoms): 138 to 190 s each on 16 vCPUs (Intel Xeon)."]}